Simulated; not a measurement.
{"formula": "RbCaMnCl6", "space_group": "C2", "property": "magnetic ground state among collinear orders", "method": {"name": "r²SCAN+U+rVV10 (U = 1.7 eV on Mn)", "program": "dft", "known_error": "On oxides and halides with a U in our tests, it told rightly whether a magnet has a net moment or is an antiferromagnet in 158 of 184, missed measured ordered moments by 0.3 μB on average, and gave an order to 10 of 11 that really have none. Its competing phases and elements may have used any of our builds. Put on one zero, their energies agreed within 0.13 meV per atom in nine of ten, but about one magnetic run in fifty ended in another state."}, "notes": ["The moments are spins alone, and a site's is that within a sphere whose radius is about 0.4 of its atom's shortest bond.", "A label such as Cl1 counts that element's sites, in the structure's order.", "In our tests on five chlorides and bromides, the gap in r²SCAN with a U was up to 1.5 eV too narrow."], "caution": "Some of these results are doubtful; see the notes after them.", "structure": {"cell": {"a": 6.96, "b": 11.091, "c": 7.053, "beta": 92.98}, "sites": [["Rb", "2a", 0, 0, 0], ["Ca", "2b", 0, 0.6766, 0.5], ["Mn", "2b", 0, 0.3269, 0.5], ["Cl", "4c", 0.1383, 0.4759, 0.6922], ["Cl", "4c", 0.1626, 0.1825, 0.6859], ["Cl", "4c", 0.2169, 0.8161, 0.7285]], "relaxed_in": "r²SCAN+U+rVV10 (U = 1.7 eV on Mn)", "starting_structure": "a calculated one from the Alexandria database"}, "values": {"magnetic_order": "ferromagnetic", "kind_of_order_is_decided_in_this_method": false, "net_moment_μB_per_formula_unit": 4.0, "magnetisation_T": 0.17, "site_moments_μB": {"Mn": 3.78, "Cl1": -0.05, "Cl2": -0.04, "Cl3": 0.04}, "list_of_orders": [{"order": "parallel spins", "energy_meV_per_magnetic_atom": 0}, {"order": "spins opposed in none of the Mn–Mn pairs at 6.55 Å and all at 7.05 Å", "energy_meV_per_magnetic_atom": 0.1}, {"order": "spins opposed in half of the Mn–Mn pairs at 6.55 Å and all at 7.05 Å", "energy_meV_per_magnetic_atom": 0.2}, {"order": "spins opposed in half of the Mn–Mn pairs at 6.55 Å and none at 7.05 Å", "energy_meV_per_magnetic_atom": 0.3}, {"order": "spins opposed in all of the Mn–Mn pairs at 6.55 Å and all at 7.05 Å", "energy_meV_per_magnetic_atom": 0.7}]}, "ground_state": {"method": "r²SCAN+U+rVV10", "program": "dft", "energy_above_hull_meV_per_atom": 67}, "notes_on_the_results": {"notes": ["By their coarse meshes of k-points, the list's energies can be several meV off.", "The lowest orders that were compared lie within 1 meV per magnetic atom of each other, so in this method the crystal would order only below about 10 K, if at all, unless other pairs of spins couple more strongly.", "The magnetic order is undecided, since the lowest states are too close to rank with confidence. One of them has opposed spins and no net moment, and the values are for another.", "This is the lowest state found from six collinear starts. The list's distances and energies, per Mn, are from rougher runs with fewer k-points, on the structure relaxed from parallel spins. With the full k-points, and relaxed only where that promised a gain, the best other state lies 0.1 meV per Mn higher. In the rougher runs, an opposed order at +0.7 meV per Mn has a gap in r²SCAN+U+rVV10 that is 0.05 eV wider than parallel spins'. The list leaves out further states, from +0.8 up.", "The electrons with a U may settle in several states, and this is the lowest that a search found in this cell."]}}